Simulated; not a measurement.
{"formula": "Sc2BiP", "space_group": "R-3m", "property": "Bader charges", "method": {"name": "r²SCAN, with Bader's analysis of the density", "program": "our DFT code", "known_error": "In our tests on over 100 crystals, our DFT code's and VASP's mean charges of an element differed by 0.01 e in the median, and by about 0.3 e at most, in perchlorates, where our DFT code's match a calculation with all the electrons."}, "notes": ["A Bader charge is not an oxidation state: in a salt it's usually smaller, and in an alloy it also counts how the atoms share the space.", "Our own script averages the atoms' charges, and gives any maximum of the density on a bond between two like atoms of a non-metal or metalloid to those atoms.", "Electrons between the atoms, as in an electride, count as an atom's unless the density has a maximum there.", "The values leave out spin–orbit coupling."], "values": {"mean_charges_e": {"Sc": 1.62, "Bi": -1.37, "P": -1.87}, "mean_basin_volumes_Å3": {"Sc": 11.6, "Bi": 37.4, "P": 29.6}}, "structure": {"cell": {"a": 3.93, "c": 20.255}, "sites": [["Sc", "6c", 0, 0, 0.2375], ["Bi", "3a", 0, 0, 0], ["P", "3b", 0, 0, 0.5]], "relaxed_in": "r²SCAN", "starting_structure": "a calculated one from the Alexandria database"}, "ground_state": {"method": "r²SCAN", "program": "our DFT code", "energy_above_hull_meV_per_atom": 46, "magnetic_order": "none"}, "run_times": {"this_property": ["Our DFT code, r²SCAN single point with Bader charges (4 atoms, 2,704 k-points): 32 s on 4 vCPUs (Intel Xeon)."]}}